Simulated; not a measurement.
{"formula": "PdSi", "space_group": "Pnma", "property": "orbital make-up of the electronic states", "method": {"name": "r²SCAN, with Löwdin's projections of the states", "program": "our DFT code", "known_error": "In our tests on 61 crystals, our DFT code and VASP agreed within 0.05 eV on a centre and 1 point on a share nine times in ten, but another choice of orbitals often changes a share by 10 to 60% of itself, and typically moves a centre by 0.1 eV, or by 0.3 for an early metal's d and 0.7 for a metal's p."}, "notes": ["Our DFT code projects the states on free atoms' orbitals, made orthogonal by Löwdin's method, and our own script averages over energy, so counts and shares are approximate.", "A shell's centre is the mean energy of the middle 80% of its filled states, over all its element's atoms, and its marks are the means around their 10% and 90% points. Its count includes its share of the bonds, so a formally empty shell has one too.", "Energies are from the Fermi level, and states are counted down to −12 eV, or −17 for Si 3p. A shell may have gaps between its marks, so its centre is a mean and needn't be a level. Weight in a distant band can pull a mark far out, and the centre too.", "Densities of states are of both spins, and are converged to about 5%, except beside narrow peaks and in dips. Those at the Fermi level are averaged over about 0.1 eV, so beside a steep edge they take in its tail.", "The rest of the states lies in shells that aren't named, such as most elements' outer s, or in no orbital, as between the atoms. Most metals' empty p shells aren't projected on, so their neighbours' counts and shares take in part of that weight."], "structure": {"cell": {"a": 5.582, "b": 3.45, "c": 6.132}, "sites": [["Pd", "4c", 0.0029, 0.25, 0.1912], ["Si", "4c", 0.1761, 0.25, 0.5723]], "relaxed_in": "r²SCAN", "starting_structure": "a measured one from the Crystallography Open Database"}, "values": {"filled_shells": {"Pd 4d": {"electrons_per_atom": 9.2, "centre_eV": -4.65, "lower_mark_eV": -6.8, "upper_mark_eV": -2.7}, "Si 3p": {"electrons_per_atom": 2.7, "centre_eV": -4.48, "lower_mark_eV": -8.3, "upper_mark_eV": -1.2}}, "states_at_the_fermi_level_per_eV_per_atom": 0.25, "mean_states_per_eV_per_atom_in_ranges_from_the_fermi_level": {"−1.5 to 0 eV": 0.24, "−0.3 to 0 eV": 0.24, "0 to 0.3 eV": 0.28, "0 to 1.5 eV": 0.32}, "shares_at_the_fermi_level_percent": {"Si 3p": 48, "Pd 4d": 32, "the rest": 19}, "states_at_the_fermi_level_per_eV_per_atom_of_its_element": {"Pd 4d": 0.16, "Si 3p": 0.24}}, "ground_state": {"method": "r²SCAN", "program": "our DFT code", "energy_above_hull_meV_per_atom": 2, "magnetic_order": "none"}, "notes_on_the_results": {"notes": ["Within 1.5 eV of the Fermi level the density of states, per eV and atom and averaged over about 0.1 eV, is highest (0.41) at +0.70 eV. Within 1.5 eV of the Fermi level it is lowest (0.22) at −0.50 eV."]}, "run_times": {"this_property": ["Our DFT code, r²SCAN single point with density of states (8 atoms, 420 k-points, 2,508-point k-mesh for the density of states): 20 s on 16 vCPUs (Intel Xeon)."]}}